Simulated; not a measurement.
{"formula": "Y2Pd3Si2", "space_group": "C2/m", "property": "optical response and colour of a metal", "method": {"name": "r²SCAN", "program": "dft", "known_error": "In our tests on 21 metals, its reflectance near 633 nm missed the measured one by 4 percentage points in the median, but by 19 to 28 in copper, TiN and AuAl₂, and in an earlier test by 38 in VN."}, "notes": ["The spectrum is that of independent particles, without local fields or spin–orbit coupling. The free electrons' damping isn't calculated, but taken as 0.1 eV. The transitions between bands are smeared by 0.1 eV, and their lifetimes, which would smooth peaks and dips, are left out.", "A reflectance is a flat surface's at normal incidence, and the colour is that of its mirror reflection in daylight. They and ε are means over polarisations. The film is free-standing and has that mean ε, and the sunlight is AM1.5G. The sphere is far smaller than the wavelength, and a value for a range is a mean over photon energy.", "The lowest plasmon is taken as the first energy at which ε₁ rises through zero with an ε₂ under 2, or under 5 if that zero is sharp. The strongest peak of energy loss can lie far higher. Over 8 eV ε₁ often grazes zero, so the plasmon can be many eV wide, and another zero could have counted. Its energy hasn't been tested against measurement."], "structure": {"cell": {"a": 10.268, "b": 3.89, "c": 6.963, "beta": 114.51}, "sites": [["Y", "4i", 0.3667, 0, 0.2318], ["Pd", "2a", 0, 0, 0], ["Pd", "4i", 0.13, 0, 0.435], ["Si", "4i", 0.3493, 0, 0.7805]], "relaxed_in": "r²SCAN", "starting_structure": "a calculated one from the Alexandria database"}, "values": {"unscreened_plasma_energy_of_free_electrons_eV": 3.56, "least_unscreened_plasma_energy_over_polarisations_eV": 2.2, "polarisation_of_plasmon_and_onset": "in the direction in which the crystal conducts best", "lowest_plasmon_eV": 16.18, "interband_onset_eV": null, "reflectance_percent": {"450 nm": 46, "550 nm": 48, "633 nm": 50, "650 nm": 51}, "permittivity_at_633_nm": {"ε1": 0.6, "ε2": 16}, "interband_ε2": {"0.5 eV": 51, "0.75 eV": 47, "1 eV": 27, "1.25 eV": 19, "1.5 eV": 17, "2 eV": 16, "3 eV": 12, "5 eV": 6.8}, "colour_CIELAB": {"L*": 75, "a*": 2, "b*": 3, "C*": 3}, "sunlight_absorbed_by_an_opaque_piece_percent": 46, "daylight_through_a_10_nm_film_percent": 30, "width_of_hyperbolic_range_eV": 0.0, "absorption_of_a_small_sphere_in_water_um2_per_um3": {"400 to 700 nm": 17, "700 to 1350 nm": 6.4}, "mean_interband_ε2_from_800_to_2500_nm": 32}, "ground_state": {"method": "r²SCAN", "program": "dft", "energy_above_hull_meV_per_atom": 77, "magnetic_order": "none"}, "notes_on_the_results": {"notes": ["The free electrons' plasma energy is 3.56 eV (4.8 along b, 3.2 at 41° from a and 2.2 at 16° from c). The plasmon is given for light polarised in the direction in which the crystal conducts best. That polarisation's ε₁ first rises through zero at 2.47 eV, but with an ε₂ of 11 that is too damped to count as a plasmon. The lowest zero that is sharp, or has little loss, is the plasmon at 16.18 eV.", "Up to 8 eV, the mean ε₂ of the transitions between bands has a local peak of 58 at 0.6 eV. For light polarised in the direction in which the crystal conducts best, the ε₂ of the transitions between bands is already over 1 at 0.3 eV, the lowest energy that is looked at, so no onset is given. A clear window, in which it stays under 1 just above the plasmon, is looked for only where the plasmon lies under 5 eV.", "At 633 nm, by axis, ε is −4.2 + 17i along b, −1.6 + 16i at 57° from a and 7.6 + 16i at 33° from c. Depending on the polarisation, the reflectance runs from 46 to 56%, a contrast of 10 points.", "The absorption of a small sphere of it in water has no strong, clear peak between 0.5 and 5 eV, but rises to 57 μm² per μm³ by 5 eV. The sphere's plasmon needs ε₁ near −3.5 and a small ε₂.", "From 4.36 eV to 7.42 eV, ε₁ is negative for one polarisation and positive for another, and that is the widest of several such stretches. But to count as hyperbolic it has to be larger in size than ε₂ in both, and no such range is 0.05 eV wide. Within that stretch it comes nearest at 5.51 eV, where ε is −0.91 + 6.0i at 49° from c and 0.94 + 6.3i at 24° from a."]}, "run_times": {"this_property": ["r²SCAN single point with independent-particle optics (7 atoms, 525 k-points, 106 bands, k·p interpolation between the k-points): 1.7 min on 4 vCPUs (Intel Xeon)."]}}